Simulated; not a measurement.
{"formula": "MgIn2N2", "space_group": "R-3m", "property": "relaxed structure and formation energy", "method": {"name": "r²SCAN", "program": "dft", "known_error": "On compounds other than oxides and halides in our tests, it missed measured formation enthalpies by 0.06 eV per atom and volumes by 1.6% on average. Its competing phases and elements may have used one too. Put on one zero, their energies agreed within 0.13 meV per atom in nine of ten, but about one magnetic run in fifty ended in another state."}, "notes": ["A learned potential took the relaxation's first steps, and DFT finished it. No distortion of lower symmetry was looked for, except any that an order of spins or orbitals brings, so the crystal may be unstable against one.", "The hull is built from a list of measured and predicted phases of these elements, in the same method. Most of those were relaxed by a learned potential and then loosely by DFT, which in a few left the potential's cell as it was.", "The formation energy is relative to hcp Mg, tetragonal In and N₂ molecules.", "Our list of phases has no other structure of this formula, so none was compared.", "The relaxed crystal is itself among the listed phases, one from the Materials Project."], "caution": "Some of these results are doubtful; see the notes after them.", "structure": {"cell": {"a": 3.305, "c": 23.084}, "sites": [["Mg", "3a", 0, 0, 0], ["In", "6c", 0, 0, 0.4391], ["N", "6c", 0, 0, 0.2769]], "relaxed_in": "r²SCAN", "before_relaxation": {"source": "a calculated one from the Alexandria database", "space_group": "R-3m", "cell": {"a": 3.339, "c": 23.311}, "sites": [["Mg", "3a", 0, 0, 0], ["In", "6c", 0, 0, 0.4391], ["N", "6c", 0, 0, 0.2771]]}}, "values": {"formation_energy_eV_per_atom": -0.349, "energy_above_hull_meV_per_atom": 12, "cohesive_energy_eV_per_atom": 3.57, "band_gap_eV": 0.58, "gap_is_direct": false, "least_direct_gap_eV": 0.64, "density_g_per_cm3": 6.43, "volume_Å3_per_atom": 14.56, "magnetic_order": "none", "dimensions_of_bonding": 3, "is_polar": false, "nearest_neighbours_Å": {"In–N": 2.22, "Mg–N": 2.31}, "neighbours": {"Mg": "6 N at 2.31 Å and 6 In at 3.10 Å [MgN₆ octahedron]", "In": "3 N at 2.22 Å, 1 In at 2.81 Å and 3 Mg at 3.10 Å", "N": "3 In at 2.22 Å and 3 Mg at 2.31 Å"}, "shortest_distances_of_other_pairs_Å": {"Mg–Mg": 3.31}, "lowest_mixture_of_other_formulas": [{"formula": "InN", "space_group": "P6_3mc", "share_of_atoms": 0.533, "formation_energy_eV_per_atom": -0.1, "structure_is_from": "the Materials Project"}, {"formula": "Mg3N2", "space_group": "Ia-3", "share_of_atoms": 0.333, "formation_energy_eV_per_atom": -0.922, "structure_is_from": "the Materials Project"}, {"formula": "In", "share_of_atoms": 0.133}], "energy_above_that_mixture_meV_per_atom": 12}, "notes_on_the_results": {"notes": ["With a gap as narrow as this crystal's, r²SCAN can put the wrong valley lowest, as it does in Ge.", "Through its 6 N, Mg shares edges with 6 Mg and 6 In, and corners with 6 In. Through its 3 N, In shares edges with 3 Mg, and corners with 3 Mg and 6 In (In–N–In 96°).", "No moments survive from a start with parallel spins.", "The band gap is indirect, from a point near k = (0.07, 0.07, 1.5) to the zone-boundary point k = (0, 0, 1.5). At their nearest, the two edges' k-points lie 0.27 Å⁻¹ apart. The least direct gap lies at the zone-boundary point k = (0, 0, 1.5). Here k is in the reciprocal axes of the conventional cell.", "At its size, the gap in r²SCAN is typically 20 to 40% too narrow, by our tests, and can be under half the real one."]}, "run_times": {"relaxation_and_ground_state": ["The learned potential PET-MAD, first guess at the structure, which DFT may not use (5 atoms): 19 s on 4 vCPUs (AMD EPYC).", "r²SCAN single point, 2 runs (5 atoms): 3 s (121 k-points, spin-polarised) and 6 s (675 k-points) on 4 vCPUs (AMD EPYC).", "r²SCAN relaxation (5 atoms, 121 k-points, 6 steps): 6 s on 4 vCPUs (AMD EPYC).", "r²SCAN single point with band energies, 2 runs (5 atoms, 121 k-points): 3 s (bands at 11 k-points) and 6 s (bands at 90 k-points) on 4 vCPUs (AMD EPYC).", "Together these used 2.9 vCPU-minutes."]}}